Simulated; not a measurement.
{"material": "amorphous SiO₂/largely crystalline HfO₂ with an oxide layer of 50% Ge and 50% Li, at 3.6×10¹⁴ cations/cm²", "family": "thinner and thicker dipole layers between amorphous silica and largely crystalline hafnia", "design": {"dopant": "Li", "codopant": "Ge", "share": 50, "cations": 4}, "added_cations_1e14_per_cm2": {"Ge": 1.81, "Li": 1.81}, "method": "Learned potentials made this structure. NEP89 quenched the two films, and PET-MAD relaxed them, and then, with every mass set to 25 u, melted the middle of the stack at 5000 K, held it at 3200 K for 4.5 ps, cooled it to 1400 K in 9 ps and then to 100 K, and relaxed it. r²SCAN at 500 eV (PAW, Γ point, dipole correction) then relaxed it for up to 12 steps, towards 0.12 eV/Å. Atoms tagged 0 stayed where the potentials put them, and those tagged 2 moved as one body. The undoped stacks' and crystalline oxides' values were calculated beforehand in the DFT code, with the same PAW files. A threshold shift is the vacuum step of a blank, which is the same stack with a layer of HfO₂, less this stack's. The blank's layer has as many cations as this one. What HSE06 adds to the blank is taken from a blank with eight. No cell was tested for whether bonds still join the silica to the hafnia.", "check_against_measurements": "At this dose the method failed its check. With La, Al and Y, mean shifts from the blank were 0.165 V off, where predicting no shift gives 0.166, though the three came out in the measured order. From the stack with no layer, which wasn't the check's zero, they were 0.05 V off. The measured values were interpolated or scaled from other doses, and the other elements and quantities are unchecked at this one. No measured shift was compared for Ge. No measured shift was compared for Li.", "limits": "There is no silicon channel, gate metal or fixed charge, and the layer was put at the interface by hand. The potentials have no explicit long-range electrostatics. PET-MAD's energies favour large dipoles more than r²SCAN's do, so it probably exaggerates differences between layers. The slab's free faces can set its gap. The melt's height is fixed by an assumed volume for each oxide, which the added thickness mostly repeats.", "note": "This is one small glass. Its step scatters from glass to glass by 0.6 to 1.2 V, depending on the layer, so only the mean of many is a prediction. A state's shares are as the DFT code divides it among the atoms, and another division would give other shares.", "zero_of_the_shifts": "The blank only adds HfO₂ to HfO₂, which should shift nothing, yet its vacuum step lies 0.21 ± 0.05 V from that of the stack with no layer, for an unknown cause. So the zero of these shifts is unsure by about that much, and those from the blank were mostly more negative than the measured ones.", "threshold_shift_of_all_cells_V": {"mean": -0.476, "standard_error": 0.076, "cells": 126, "mean_from_the_stack_with_no_layer": -0.257}, "r2SCAN": {"vacuum_step_hafnia_less_silica_eV": -0.57, "slab_gap_eV": 3.971, "highest_filled_state_shares": {"O": 0.93, "Si": 0.05, "Hf": 0.0, "Ge": 0.0, "Li": 0.02}, "lowest_empty_state_shares": {"O": 0.5, "Si": 0.02, "Hf": 0.43, "Ge": 0.05, "Li": 0.0}, "threshold_shift_V": -1.268, "largest_force_left_eV_per_angstrom": 0.874, "dopants": {"Ge": {"effective_coordination_number": 3.93, "oxygen_bond_angstrom": 1.756, "share_of_its_oxygens_on_Si": 0.25, "share_of_its_oxygens_on_Hf": 0.75}, "Li": {"effective_coordination_number": 2.36, "oxygen_bond_angstrom": 1.923, "share_of_its_oxygens_on_Si": 1.0, "share_of_its_oxygens_on_Hf": 0.0}}, "Si_O_Si_bridges": 45, "oxygens_on_one_Si": 7, "O_O_bonds": 0}, "structure_from_the_learned_potentials": {"cell_angstrom": [10.5, 10.5, 27.0], "elements": "O Si Si O O Si Si O O Si O O O O O O Si Si O O O O O Si O O O O O Si O O Si Si Si O O O O O Si O Si O O Si O Si O O O O O O Si Si Si O Si O Si O O O O O Si Si Si O O O O O O O Hf O O Hf Hf O Hf O Hf O O Hf O O O Hf O O Hf O Hf O O Hf O O O O Hf O O O Hf Hf O O O Hf O Hf O Hf O O O Hf O Hf O Hf O O O Hf O O Hf O O Hf O Hf O O O Hf O O O O Ge O O Li Li Ge O", "tags": "011101101001001000001100111100000101100011010011010001100011010011011000122121121211212112122221111211222212211222212111211221121211122122112122111111111", "positions_angstrom": [[3.617, 1.126, 7.22], [1.237, 1.815, 10.743], [7.36, 0.472, 11.402], [5.83, 10.468, 11.287], [2.63, 7.328, 5.393], [7.082, 5.787, 11.442], [4.494, 0.592, 11.988], [6.095, 4.151, 5.63], [9.537, 0.394, 14.686], [1.507, 3.139, 6.016], [9.418, 0.23, 5.847], [2.111, 8.353, 9.876], [2.141, 4.634, 5.777], [0.182, 6.115, 5.839], [6.128, 2.972, 9.995], [10.441, 2.784, 5.683], [6.279, 2.517, 5.82], [1.749, 6.162, 6.169], [7.219, 9.412, 6.698], [8.988, 1.961, 7.77], [1.05, 0.853, 12.065], [7.998, 0.816, 9.974], [2.459, 2.173, 5.119], [8.832, 9.543, 6.799], [6.439, 4.45, 12.155], [4.45, 8.075, 11.044], [9.477, 7.882, 10.657], [2.087, 8.138, 12.487], [9.32, 8.074, 6.403], [2.61, 7.685, 8.488], [4.846, 8.746, 6.16], [6.202, 2.205, 7.419], [6.778, 5.261, 6.62], [7.799, 8.455, 13.037], [9.443, 6.507, 6.775], [0.08, 1.214, 9.761], [7.256, 1.917, 12.168], [1.699, 2.822, 7.611], [9.465, 6.393, 8.406], [7.808, 2.2, 5.368], [1.426, 4.881, 11.498], [6.005, 6.18, 10.288], [3.26, 8.761, 5.936], [0.527, 5.717, 10.433], [5.09, 1.649, 5.104], [9.194, 1.832, 6.145], [2.601, 1.815, 9.748], [2.955, 8.698, 11.24], [9.324, 9.931, 8.298], [8.468, 5.441, 10.728], [3.969, 6.852, 8.802], [2.619, 8.9, 7.414], [6.53, 4.688, 8.12], [8.979, 8.238, 14.12], [6.102, 2.958, 11.622], [3.077, 2.262, 8.247], [6.088, 8.315, 7.066], [6.265, 6.781, 6.576], [9.628, 6.445, 10.065], [4.307, 0.243, 13.537], [3.602, 1.123, 5.589], [4.663, 2.232, 11.952], [8.343, 5.433, 6.276], [1.749, 6.509, 7.776], [8.216, 9.754, 12.07], [0.971, 3.309, 11.245], [5.746, 3.326, 8.497], [9.237, 0.899, 8.964], [5.175, 7.425, 9.766], [5.972, 8.356, 8.699], [3.092, 10.142, 5.086], [4.138, 3.494, 8.347], [4.624, 8.707, 16.437], [0.398, 7.933, 19.89], [0.446, 9.684, 21.845], [9.617, 6.083, 17.614], [1.812, 9.682, 20.37], [1.468, 9.64, 18.252], [0.576, 2.813, 14.11], [7.061, 2.676, 20.389], [0.44, 7.976, 17.717], [5.65, 0.93, 19.9], [5.856, 1.126, 17.804], [4.351, 1.029, 16.317], [9.653, 4.426, 21.481], [6.639, 4.602, 16.17], [8.505, 9.68, 21.91], [3.021, 2.496, 16.743], [6.695, 9.184, 14.047], [8.172, 4.425, 20.102], [1.427, 1.272, 16.163], [7.061, 6.176, 20.388], [3.248, 9.68, 21.905], [8.507, 6.18, 21.91], [1.812, 2.681, 20.368], [4.416, 6.285, 17.667], [2.85, 6.044, 16.41], [9.691, 2.624, 17.577], [7.382, 7.81, 16.377], [7.064, 9.678, 20.384], [4.387, 2.65, 18.178], [3.332, 6.936, 14.688], [5.691, 2.676, 21.861], [5.646, 4.425, 19.902], [1.811, 6.182, 20.37], [2.927, 7.933, 20.086], [1.655, 6.248, 18.178], [8.176, 7.928, 20.097], [9.651, 7.928, 21.48], [5.483, 4.433, 17.744], [9.641, 9.602, 17.197], [5.647, 7.921, 19.902], [8.506, 2.675, 21.914], [9.653, 0.929, 21.479], [5.692, 6.174, 21.861], [5.83, 7.872, 17.763], [0.396, 4.431, 19.889], [5.18, 10.049, 15.125], [1.938, 9.762, 14.597], [1.2, 7.512, 15.877], [0.448, 2.682, 21.846], [0.801, 0.869, 14.09], [6.887, 2.727, 18.252], [4.394, 4.43, 21.483], [5.691, 9.678, 21.852], [8.361, 9.582, 15.553], [1.262, 4.571, 16.048], [2.93, 0.93, 20.084], [6.574, 9.715, 18.34], [4.394, 7.929, 21.483], [3.834, 4.249, 16.247], [6.897, 6.081, 18.26], [0.236, 0.89, 17.698], [2.926, 4.434, 20.086], [0.447, 6.18, 21.847], [8.05, 5.912, 16.318], [0.4, 0.936, 19.888], [4.396, 0.928, 21.481], [6.822, 0.374, 16.043], [1.656, 2.752, 18.254], [8.178, 0.928, 20.094], [0.153, 4.308, 17.81], [3.249, 2.681, 21.897], [3.249, 6.183, 21.902], [3.279, 10.294, 11.265], [2.952, 5.095, 11.227], [2.108, 8.097, 14.284], [9.29, 5.055, 15.001], [7.191, 7.08, 12.441], [10.13, 9.403, 11.171], [3.586, 5.05, 9.611], [0.313, 4.467, 14.426], [0.957, 5.335, 13.069]]}, "structure_after_r2SCAN": {"cell_angstrom": [10.5, 10.5, 27.0], "elements": "O Si Si O O Si Si O O Si O O O O O O Si Si O O O O O Si O O O O O Si O O Si Si Si O O O O O Si O Si O O Si O Si O O O O O O Si Si Si O Si O Si O O O O O Si Si Si O O O O O O O Hf O O Hf Hf O Hf O Hf O O Hf O O O Hf O O Hf O Hf O O Hf O O O O Hf O O O Hf Hf O O O Hf O Hf O Hf O O O Hf O Hf O Hf O O O Hf O O Hf O O Hf O Hf O O O Hf O O O O Ge O O Li Li Ge O", "tags": "011101101001001000001100111100000101100011010011010001100011010011011000122121121211212112122221111211222212211222212111211221121211122122112122111111111", "positions_angstrom": [[3.617, 1.126, 7.22], [1.298, 1.722, 10.668], [7.496, 0.439, 11.268], [5.986, 10.4, 11.031], [2.63, 7.328, 5.393], [7.131, 5.632, 11.422], [4.699, 0.414, 11.883], [6.095, 4.151, 5.63], [10.275, 0.371, 14.735], [1.507, 3.139, 6.016], [9.418, 0.23, 5.847], [2.104, 8.348, 9.871], [2.141, 4.634, 5.777], [0.182, 6.115, 5.839], [6.116, 2.927, 9.985], [10.441, 2.784, 5.683], [6.279, 2.517, 5.82], [1.749, 6.162, 6.169], [7.219, 9.412, 6.698], [8.988, 1.961, 7.77], [1.159, 0.689, 11.911], [8.059, 1.03, 9.9], [2.459, 2.173, 5.119], [8.832, 9.543, 6.799], [6.452, 4.334, 12.146], [4.527, 7.992, 11.024], [9.387, 7.682, 10.9], [2.205, 7.896, 12.368], [9.32, 8.074, 6.403], [2.61, 7.685, 8.488], [4.846, 8.746, 6.16], [6.202, 2.205, 7.419], [6.778, 5.261, 6.62], [8.452, 8.21, 12.476], [9.443, 6.507, 6.775], [0.205, 1.11, 9.63], [7.287, 1.804, 12.158], [1.699, 2.822, 7.611], [9.465, 6.393, 8.406], [7.808, 2.2, 5.368], [1.51, 4.748, 11.33], [6.114, 6.156, 10.268], [3.26, 8.761, 5.936], [0.539, 5.698, 10.404], [5.09, 1.649, 5.104], [9.194, 1.832, 6.145], [2.678, 1.755, 9.727], [3.046, 8.613, 11.205], [9.324, 9.931, 8.298], [8.471, 5.227, 10.61], [3.969, 6.852, 8.802], [2.619, 8.9, 7.414], [6.53, 4.688, 8.12], [9.72, 8.235, 13.527], [6.126, 2.842, 11.608], [3.077, 2.262, 8.247], [6.088, 8.315, 7.066], [6.265, 6.781, 6.576], [9.586, 6.291, 10.076], [4.745, -0.12, 13.372], [3.602, 1.123, 5.589], [4.724, 2.058, 11.953], [8.343, 5.433, 6.276], [1.749, 6.509, 7.776], [8.497, 9.751, 11.692], [0.921, 3.219, 11.116], [5.746, 3.326, 8.497], [9.297, 0.916, 8.936], [5.23, 7.35, 9.743], [5.972, 8.356, 8.699], [3.092, 10.142, 5.086], [4.138, 3.494, 8.347], [5.436, 8.427, 16.158], [1.262, 7.682, 19.537], [1.31, 9.434, 21.492], [10.449, 5.868, 17.492], [2.676, 9.432, 20.017], [2.236, 9.366, 17.902], [1.878, 2.587, 13.78], [7.925, 2.425, 20.036], [1.149, 7.666, 17.433], [6.514, 0.68, 19.547], [6.657, 0.879, 17.445], [5.123, 0.783, 15.987], [10.517, 4.176, 21.128], [7.498, 4.371, 15.821], [9.369, 9.429, 21.557], [3.821, 2.321, 16.383], [7.423, 8.966, 13.722], [9.036, 4.175, 19.749], [2.207, 1.062, 15.921], [7.925, 5.926, 20.035], [4.112, 9.43, 21.552], [9.371, 5.929, 21.557], [2.676, 2.431, 20.015], [5.315, 6.044, 17.368], [3.74, 5.823, 16.136], [10.525, 2.287, 17.448], [8.26, 7.517, 15.994], [7.928, 9.427, 20.031], [5.216, 2.416, 17.813], [3.951, 6.806, 14.387], [6.555, 2.425, 21.508], [6.509, 4.175, 19.549], [2.675, 5.932, 20.017], [3.791, 7.682, 19.733], [2.554, 6.054, 17.827], [9.039, 7.677, 19.744], [10.515, 7.678, 21.127], [6.326, 4.158, 17.39], [10.379, 9.24, 16.849], [6.511, 7.671, 19.549], [9.37, 2.425, 21.561], [10.517, 0.679, 21.126], [6.556, 5.924, 21.508], [6.707, 7.634, 17.421], [1.259, 4.18, 19.536], [5.906, 9.759, 14.815], [2.428, 9.476, 14.43], [1.713, 7.084, 15.538], [1.312, 2.431, 21.493], [1.479, 0.648, 13.944], [7.714, 2.463, 17.882], [5.258, 4.179, 21.13], [6.554, 9.428, 21.498], [9.073, 9.326, 15.129], [2.307, 4.237, 15.793], [3.793, 0.68, 19.731], [7.438, 9.462, 17.984], [5.258, 7.678, 21.13], [4.764, 4.06, 15.92], [7.782, 5.821, 17.913], [0.968, 0.501, 17.348], [3.789, 4.184, 19.733], [1.311, 5.929, 21.494], [8.905, 5.627, 16.149], [1.264, 0.685, 19.535], [5.259, 0.678, 21.128], [7.562, 0.102, 15.689], [2.551, 2.637, 17.921], [9.042, 0.678, 19.741], [0.957, 3.986, 17.446], [4.112, 2.43, 21.544], [4.112, 5.932, 21.549], [3.386, 10.197, 11.251], [2.981, 4.925, 10.866], [2.549, 7.8, 14.112], [10.34, 4.32, 15.353], [7.476, 6.85, 12.426], [10.435, 9.27, 11.033], [3.25, 5.055, 9.172], [1.238, 4.076, 14.313], [1.206, 5.161, 12.926]]}, "run_times": ["melt and quench of 2 cells with the learned potential PET-MAD, 64 runs (153 atoms): 1,897 to 5,195 s each on 4 vCPUs (AMD EPYC, Intel Xeon).", "r²SCAN relaxation, 127 runs (153 atoms): 91 to 842 s each on 16 vCPUs (AMD EPYC, Intel Xeon).", "HSE06 single point, 4 runs (153 atoms): 380 to 517 s each on 16 vCPUs (AMD EPYC)."]}